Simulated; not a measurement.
{"formula": "Y11Nb3O24", "space_group": "P1", "property": "relaxed structure and formation energy", "method": {"name": "r²SCAN", "program": "dft", "known_error": "On oxides and halides in our tests, it missed measured formation enthalpies by 0.07 eV per atom and volumes by 1% on average. Its competing phases and elements may have used any of our builds. Put on one zero, their energies agreed within 0.13 meV per atom in nine of ten, but about one magnetic run in fifty ended in another state."}, "notes": ["A learned potential took the relaxation's first steps, and DFT finished it. No distortion of lower symmetry was looked for, except any that an order of spins or orbitals brings, so the crystal may be unstable against one.", "The hull is built from a list of measured and predicted phases of these elements, in the same method. Most of those were relaxed by a learned potential and then loosely by DFT, which in a few left the potential's cell as it was.", "In our tests the cohesive energies of 22 transition metals missed by 0.4 eV per atom on average, and a compound carries its elements' errors in proportion.", "A label such as Y1 counts that element's sites, in the structure's order.", "The formation energy is relative to hcp Y (ferromagnetic in r²SCAN, unlike the real metal; the moments lower that metal by about 40 meV per Y atom), bcc Nb and O₂ molecules.", "Our list of phases has no other structure of this formula, so none was compared.", "In a wide-gap oxide of Ti, V, Nb, Ta, Mo or W, the gap in r²SCAN is typically 0 to 15% below the measured edge of absorption, by our tests."], "structure": {"cell": {"a": 8.298, "b": 8.341, "c": 8.4, "alpha": 70.84, "beta": 72.43, "gamma": 71.55}, "sites": [["Y", "1a", 0, 0, 0], ["Y", "1a", 0.0204, 0.8065, 0.6688], ["Y", "1a", 0.1928, 0.3597, 0.8846], ["Y", "1a", 0.2224, 0.1716, 0.547], ["Y", "1a", 0.3222, 0.9756, 0.2096], ["Y", "1a", 0.4964, 0.4984, 0.4829], ["Y", "1a", 0.5272, 0.3044, 0.1543], ["Y", "1a", 0.6888, 0.8657, 0.3792], ["Y", "1a", 0.715, 0.6658, 0.0452], ["Y", "1a", 0.8331, 0.4644, 0.6923], ["Y", "1a", 0.8868, 0.1964, 0.3512], ["Nb", "1a", 0.1001, 0.5956, 0.2815], ["Nb", "1a", 0.4001, 0.6835, 0.8271], ["Nb", "1a", 0.6059, 0.0815, 0.7666], ["O", "1a", 0.0108, 0.3782, 0.4073], ["O", "1a", 0.034, 0.2408, 0.7827], ["O", "1a", 0.0963, 0.1706, 0.1104], ["O", "1a", 0.1175, 0.0065, 0.4537], ["O", "1a", 0.1865, 0.802, 0.1727], ["O", "1a", 0.2107, 0.8894, 0.7831], ["O", "1a", 0.2713, 0.5255, 0.0262], ["O", "1a", 0.2862, 0.5992, 0.6936], ["O", "1a", 0.3163, 0.4416, 0.3597], ["O", "1a", 0.3969, 0.2278, 0.6747], ["O", "1a", 0.4436, 0.0749, 0.354], ["O", "1a", 0.4725, 0.1635, 0.9811], ["O", "1a", 0.5074, 0.8576, 0.8767], ["O", "1a", 0.5357, 0.7502, 0.2789], ["O", "1a", 0.5816, 0.6678, 0.6145], ["O", "1a", 0.6076, 0.5138, 0.9248], ["O", "1a", 0.6816, 0.417, 0.2542], ["O", "1a", 0.6988, 0.2913, 0.6364], ["O", "1a", 0.7441, 0.9874, 0.5636], ["O", "1a", 0.777, 0.0915, 0.1902], ["O", "1a", 0.8136, 0.9446, 0.8689], ["O", "1a", 0.9042, 0.7136, 0.1715], ["O", "1a", 0.9418, 0.5673, 0.8504], ["O", "1a", 0.9678, 0.6764, 0.486]], "relaxed_in": "r²SCAN", "before_relaxation": {"source": "a guess, made by putting other elements into another crystal's structure, and relaxing or resizing it with learned potentials", "space_group": "P1", "cell": {"a": 8.306, "b": 8.346, "c": 8.403, "alpha": 70.74, "beta": 72.4, "gamma": 71.5}, "sites": [["Y", "1a", 0, 0, 0], ["Y", "1a", 0.0186, 0.808, 0.6684], ["Y", "1a", 0.1925, 0.3606, 0.8835], ["Y", "1a", 0.2219, 0.172, 0.5461], ["Y", "1a", 0.3216, 0.9762, 0.2085], ["Y", "1a", 0.4966, 0.4993, 0.4812], ["Y", "1a", 0.526, 0.3068, 0.1516], ["Y", "1a", 0.6866, 0.8679, 0.3787], ["Y", "1a", 0.7148, 0.6669, 0.0433], ["Y", "1a", 0.8315, 0.463, 0.6927], ["Y", "1a", 0.886, 0.1981, 0.3504], ["Nb", "1a", 0.0974, 0.5981, 0.2855], ["Nb", "1a", 0.3984, 0.6828, 0.8244], ["Nb", "1a", 0.6043, 0.0803, 0.7665], ["O", "1a", 0.0092, 0.3791, 0.4087], ["O", "1a", 0.0339, 0.2402, 0.782], ["O", "1a", 0.096, 0.1709, 0.1094], ["O", "1a", 0.1168, 0.0077, 0.4529], ["O", "1a", 0.1876, 0.8014, 0.1718], ["O", "1a", 0.2102, 0.8891, 0.7831], ["O", "1a", 0.2743, 0.5235, 0.0219], ["O", "1a", 0.2847, 0.6009, 0.6898], ["O", "1a", 0.3155, 0.4428, 0.3576], ["O", "1a", 0.3963, 0.2286, 0.6732], ["O", "1a", 0.4424, 0.0766, 0.352], ["O", "1a", 0.4721, 0.1646, 0.9798], ["O", "1a", 0.5077, 0.8608, 0.8741], ["O", "1a", 0.536, 0.7518, 0.2766], ["O", "1a", 0.5823, 0.6661, 0.6121], ["O", "1a", 0.6075, 0.517, 0.9236], ["O", "1a", 0.6811, 0.4179, 0.2526], ["O", "1a", 0.6986, 0.2913, 0.6342], ["O", "1a", 0.745, 0.9878, 0.5621], ["O", "1a", 0.7764, 0.0927, 0.1887], ["O", "1a", 0.813, 0.9448, 0.8689], ["O", "1a", 0.9046, 0.7134, 0.1718], ["O", "1a", 0.9417, 0.5671, 0.8498], ["O", "1a", 0.9659, 0.6776, 0.4875]]}}, "values": {"formation_energy_eV_per_atom": -3.681, "energy_above_hull_meV_per_atom": 0, "cohesive_energy_eV_per_atom": 7.18, "band_gap_eV": 3.73, "gap_is_direct": false, "least_direct_gap_eV": 3.79, "density_g_per_cm3": 5.36, "volume_Å3_per_atom": 13.37, "magnetic_order": "none", "dimensions_of_bonding": 3, "is_polar": true, "nearest_neighbours_Å": {"Nb–O": 1.91, "Y–O": 2.16}, "neighbours": {"Y1, Y2, Y3, Y4, Y6, Y7, Y8, Y9, Y10 and Y11": "7 O at 2.16 to 2.65 Å", "Y5": "7 O (6 at 2.19 to 2.35 and 1 at 3.07 Å)", "Nb1": "6 O (5 at 1.91 to 2.02 and 1 at 2.33 Å) [NbO₆ octahedron, uneven bonds, angles 79 to 101°]", "Nb2 and Nb3": "6 O at 1.95 to 2.12 Å", "O1, O6, O8, O9, O10, O12, O15, O16, O19, O21, O22 and O24": "1 Nb at 1.94 to 2.06 Å and 3 Y at 2.23 to 2.60 Å", "O2, O3, O4, O11, O14, O17 and O20": "4 Y at 2.16 to 2.36 Å", "O5": "1 Nb at 1.91 Å and 2 Y at 2.24 and 2.32 Å", "O7": "2 Nb at 2.01 and 2.33 Å and 2 Y at 2.42 and 2.58 Å", "O13": "2 Nb at 2.09 and 2.12 Å (145° apart) and 2 Y at 2.40 and 3.07 Å", "O18": "1 Nb at 1.98 Å and 3 Y (1 at 2.31, 1 at 2.34 and 1 at 2.65 Å)", "O23": "4 Y at 2.22 to 2.30 Å"}, "shortest_distances_of_other_pairs_Å": {"Y–Nb": 3.44, "Y–Y": 3.48, "Nb–Nb": 3.86}, "lowest_mixture_of_other_formulas": [{"formula": "Y2O3", "space_group": "Ia-3", "share_of_atoms": 0.526, "formation_energy_eV_per_atom": -3.871, "structure_is_from": "the Materials Project"}, {"formula": "YNbO4", "space_group": "C2/c", "share_of_atoms": 0.474, "formation_energy_eV_per_atom": -3.463, "structure_is_from": "the Materials Project"}], "energy_above_that_mixture_meV_per_atom": -3}, "notes_on_the_results": {"notes": ["Through its 7 O, each Y shares edges with 7 to 8 Y and 1 to 2 Nb, and corners with 1 to 2 Y and 1 to 2 Nb. Through its 6 O, Nb1 shares edges with 5 Y, and corners with 6 Y and 1 Nb (Nb–O–Nb 125°). Through its 6 O, Nb2 shares edges with 6 Y, and corners with 4 Y and 2 Nb (Nb–O–Nb 125 to 145°). Through its 6 O, Nb3 shares edges with 6 Y, and corners with 5 Y and 1 Nb (Nb–O–Nb 145°).", "The relaxed crystal is itself among the listed phases, one built by analogy with a form of Sc₁₁Nb₃O₂₄.", "No moments survive from a start with parallel spins.", "The band gap is indirect, from the zone-boundary point k = (0.5, 0, 0) to the zone-boundary point k = (0.5, 0, 0.5). The least direct gap lies at a point near k = (0.44, 0, 0.28). Here k is in the reciprocal axes of the conventional cell."]}, "run_times": {"relaxation_and_ground_state": ["The learned potential PET-MAD, first guess at the structure, which DFT may not use (38 atoms): 19 s on 4 vCPUs (AMD EPYC).", "r²SCAN single point, 2 runs (38 atoms): 21 s (3×3×3 k-mesh, spin-polarised) and 34 s (80 k-points) on 16 vCPUs (AMD EPYC).", "r²SCAN relaxation (38 atoms, 3×3×3 k-mesh, 8 steps): 42 s on 16 vCPUs (AMD EPYC).", "r²SCAN single point with band energies, 3 runs (38 atoms, 3×3×3 k-mesh): from 26 s (bands at 15 k-points) to 81 s (bands at 120 k-points) on 16 vCPUs (AMD EPYC), summing to 3.0 min.", "Together these used 76 vCPU-minutes."]}}